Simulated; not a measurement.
{"series": "P on Te's site in different crystals", "what_changes": "the host, in order of its band gap", "about": "These values are gathered from the members' own records, and the series may have further members that aren't given here. A pair of members is compared in the methods that have both. The methods disagree on it if two put it in opposite orders, each by more than any stated margin, and it's otherwise too close to tell if one is within that margin. Signs are counted likewise. A percentage is null where the mean size is within the margin. Agreement between methods doesn't show that they're right.", "quantities": [{"quantity": "the donor level, at which it stops being positive, in eV below the conduction-band bottom", "methods_and_checks": ["Each member is one guest atom in a supercell at one k-point, corrected for the cell's size, and usually by a larger cell in r²SCAN, which in narrow gaps has four. With VASP its structures were searched for in PBEsol and relaxed in r²SCAN, with rVV10 where that is named. The hybrids HSE06 and DD-RSH-CAM, in our DFT code, start mainly from those and from each other's, and r²SCAN's levels are set against HSE06's band edges, so the three aren't independent. Spin–orbit coupling is left out. Where an element has several sites, members may be on different ones. A value that isn't settled is left out, and the members' own records have further doubts. On 104 measured levels r²SCAN was 14% of the gap off on average, which passed our mark. It missed on 3d metals on a site and in Ge. On 105 measured levels HSE06 was 13% of the gap off on average, which passed our mark. It missed on 3d metals on a site, on interstitials and in Ge. On 98 measured levels DD-RSH-CAM was 16% of the gap off on average, which passed our mark. It missed on 3d metals on a site, on interstitials, in Ge, on single acceptors, on interstitial hydrogen and on 3d metals. The tests of the method as it's run here weren't blind: the calculation, and our rules for which values count, were refined after results on those cases had been seen, though nothing was fitted to them. In earlier blind tests against measurement, all three passed our mark on hydrogen and missed it on single donors, and r²SCAN passed it on 3d metals and missed it on single acceptors. A level in the gap is never negative, so the tally of signs says nothing here."], "members": [{"member": "Sb2Te3 (R-3m)", "note": "None was found in each method."}, {"member": "Te (P3_121)", "note": "None was found in each method."}, {"member": "BiSbTe3 (P2/m)", "note": "None was found in each method."}, {"member": "As2Te3 (C2/m)", "note": "None is counted, though there may be one, in each method."}, {"member": "Bi3SbTe6 (R-3m)", "note": "None was found in each method."}, {"member": "Bi2Te3 (R-3m)", "note": "None was found in each method."}, {"member": "MoTe2 (P6_3/mmc)", "note": "None is counted, though there may be one, in each method."}, {"member": "CdTe (F-43m)", "note": "A spread carrier makes it less sure in DD-RSH-CAM. None was found in r²SCAN+rVV10 and HSE06.", "DD-RSH-CAM": 1.9}, {"member": "ZnTe (F-43m)", "note": "None was found in each method."}, {"member": "Mg3CdTe4 (P-43m)", "note": "It is (+1/−1) in HSE06 and DD-RSH-CAM. It isn't settled in r²SCAN+rVV10.", "HSE06": 2.22, "DD-RSH-CAM": 2.52}, {"member": "TeO2 (P4_12_12)", "r²SCAN": 1.88, "HSE06": 1.93, "DD-RSH-CAM": 2.26}], "agreement": {"margin": 0.05, "all methods": {"on_each_member's_sign": {"agree": 2, "disagree": 0}, "on_each_pair's_order": {"agree": 1, "disagree": 0}}, "HSE06 against DD-RSH-CAM": {"on_each_member's_sign": {"agree": 2, "disagree": 0}, "on_each_pair's_order": {"agree": 1, "disagree": 0}, "mean_difference": -0.315, "mean_absolute_difference_as_percent_of_the_mean_size": 13.2, "mean_absolute_difference_in_changes_between_members_as_percent_of_their_mean_size": 11.5}}}, {"quantity": "the acceptor level, at which it turns negative, in eV above the valence-band top", "methods_and_checks": ["Each member is one guest atom in a supercell at one k-point, corrected for the cell's size, and usually by a larger cell in r²SCAN, which in narrow gaps has four. With VASP its structures were searched for in PBEsol and relaxed in r²SCAN, with rVV10 where that is named. The hybrids HSE06 and DD-RSH-CAM, in our DFT code, start mainly from those and from each other's, and r²SCAN's levels are set against HSE06's band edges, so the three aren't independent. Spin–orbit coupling is left out. Where an element has several sites, members may be on different ones. A value that isn't settled is left out, and the members' own records have further doubts. On 104 measured levels r²SCAN was 14% of the gap off on average, which passed our mark. It missed on 3d metals on a site and in Ge. On 105 measured levels HSE06 was 13% of the gap off on average, which passed our mark. It missed on 3d metals on a site, on interstitials and in Ge. On 98 measured levels DD-RSH-CAM was 16% of the gap off on average, which passed our mark. It missed on 3d metals on a site, on interstitials, in Ge, on single acceptors, on interstitial hydrogen and on 3d metals. The tests of the method as it's run here weren't blind: the calculation, and our rules for which values count, were refined after results on those cases had been seen, though nothing was fitted to them. In earlier blind tests against measurement, all three passed our mark on hydrogen and missed it on single donors, and r²SCAN passed it on 3d metals and missed it on single acceptors. A level in the gap is never negative, so the tally of signs says nothing here."], "members": [{"member": "Sb2Te3 (R-3m)", "note": "A hydrogen-like model gives it in each method.", "r²SCAN+rVV10": 0.0, "HSE06": 0.0, "DD-RSH-CAM": 0.0}, {"member": "Te (P3_121)", "note": "A hydrogen-like model gives it in each method.", "r²SCAN+rVV10": 0.0, "HSE06": 0.0, "DD-RSH-CAM": 0.0}, {"member": "BiSbTe3 (P2/m)", "note": "A hydrogen-like model gives it in each method.", "r²SCAN+rVV10": 0.0, "HSE06": 0.0, "DD-RSH-CAM": 0.0}, {"member": "As2Te3 (C2/m)", "note": "A hydrogen-like model gives it in each method.", "r²SCAN+rVV10": 0.0, "HSE06": 0.0, "DD-RSH-CAM": 0.0}, {"member": "Bi3SbTe6 (R-3m)", "note": "A hydrogen-like model gives it in each method.", "r²SCAN+rVV10": 0.0, "HSE06": 0.0, "DD-RSH-CAM": 0.0}, {"member": "Bi2Te3 (R-3m)", "note": "A hydrogen-like model gives it in each method.", "r²SCAN+rVV10": 0.0, "HSE06": 0.0, "DD-RSH-CAM": 0.0}, {"member": "MoTe2 (P6_3/mmc)", "note": "A spread carrier makes it less sure in HSE06 and DD-RSH-CAM.", "r²SCAN+rVV10": 0.25, "HSE06": 0.39, "DD-RSH-CAM": 0.4}, {"member": "CdTe (F-43m)", "note": "A hydrogen-like model gives it in r²SCAN+rVV10. A spread carrier makes it less sure in HSE06 and DD-RSH-CAM.", "r²SCAN+rVV10": 0.07, "HSE06": 0.18, "DD-RSH-CAM": 0.32}, {"member": "ZnTe (F-43m)", "note": "A hydrogen-like model gives it in each method.", "r²SCAN+rVV10": 0.07, "HSE06": 0.07, "DD-RSH-CAM": 0.07}, {"member": "Mg3CdTe4 (P-43m)", "note": "It is (+1/−1) in HSE06 and DD-RSH-CAM. It rests on a trapped carrier's orbital in r²SCAN+rVV10.", "r²SCAN+rVV10": 0.7, "HSE06": 0.54, "DD-RSH-CAM": 0.83}, {"member": "TeO2 (P4_12_12)", "r²SCAN": 2.46, "HSE06": 2.34, "DD-RSH-CAM": 2.74}], "agreement": {"margin": 0.05, "all methods": {"on_each_member's_sign": {"agree": 5, "disagree": 0, "too_close_to_tell": 6}, "on_each_pair's_order": {"agree": 39, "disagree": 0, "too_close_to_tell": 16}}, "DD-RSH-CAM against HSE06": {"on_each_member's_sign": {"agree": 5, "disagree": 0, "too_close_to_tell": 6}, "on_each_pair's_order": {"agree": 40, "disagree": 0, "too_close_to_tell": 15}, "mean_difference": 0.0764, "mean_absolute_difference_as_percent_of_the_mean_size": 23.9, "mean_absolute_difference_in_changes_between_members_as_percent_of_their_mean_size": 23.3}, "r²SCAN+rVV10 against HSE06": {"on_each_member's_sign": {"agree": 4, "disagree": 0, "too_close_to_tell": 6}, "on_each_pair's_order": {"agree": 29, "disagree": 0, "too_close_to_tell": 16}, "mean_difference": -0.009, "mean_absolute_difference_as_percent_of_the_mean_size": 34.7, "mean_absolute_difference_in_changes_between_members_as_percent_of_their_mean_size": 39.9}}}, {"quantity": "formation energy from the elements at 0 K, with the Fermi level in mid-gap, in eV", "methods_and_checks": ["The guest comes from its element at 0 K, and any atom that it replaces returns to its own, so no compound limits their chemical potentials. The Fermi level is in the middle of HSE06's gap, and each method has its own lowest charge there. The elements have r²SCAN's structures and magnetic orders in each method, but for weak moments and moves worth under 0.05 eV, and any change that r²SCAN found in a larger supercell is added in each. Unless it's noted otherwise, the r²SCAN and rev-vdW-DF2 values are VASP's, shifted by our DFT code's difference from it on single points in r²SCAN. The HSE06 value comes from the same code and supercells as its levels, with no dispersion forces. The rev-vdW-DF2 value comes from single points in VASP on r²SCAN's structures and spins, at each charge within 0.5 eV of the lowest in r²SCAN. HSE06's and rev-vdW-DF2's formation energies haven't been checked against measurements."], "members": [{"member": "Sb2Te3 (R-3m)", "r²SCAN+rVV10": 0.63, "HSE06": 0.62, "rev-vdW-DF2": 0.53}, {"member": "Te (P3_121)", "r²SCAN+rVV10": 0.79, "HSE06": 0.82, "rev-vdW-DF2": 0.77}, {"member": "BiSbTe3 (P2/m)", "r²SCAN+rVV10": 0.89, "HSE06": 0.89, "rev-vdW-DF2": 0.8}, {"member": "As2Te3 (C2/m)", "r²SCAN+rVV10": 0.68, "HSE06": 0.65, "rev-vdW-DF2": 0.66}, {"member": "Bi3SbTe6 (R-3m)", "r²SCAN+rVV10": 1.04, "HSE06": 1.04, "rev-vdW-DF2": 0.92}, {"member": "Bi2Te3 (R-3m)", "r²SCAN+rVV10": 1.13, "HSE06": 1.14, "rev-vdW-DF2": 1.01}, {"member": "MoTe2 (P6_3/mmc)", "r²SCAN+rVV10": 0.49, "HSE06": 0.41, "rev-vdW-DF2": 0.4}, {"member": "CdTe (F-43m)", "r²SCAN+rVV10": 1.29, "HSE06": 1.36, "rev-vdW-DF2": 1.06}, {"member": "ZnTe (F-43m)", "r²SCAN+rVV10": 0.45, "HSE06": 0.48, "rev-vdW-DF2": 0.22}, {"member": "Mg3CdTe4 (P-43m)", "r²SCAN+rVV10": 1.43, "HSE06": 1.45, "rev-vdW-DF2": 1.17}, {"member": "TeO2 (P4_12_12)", "r²SCAN": -2.53, "HSE06": -2.7, "rev-vdW-DF2": -2.04}], "agreement": {"margin": 0.1, "all methods": {"on_each_member's_sign": {"agree": 11, "disagree": 0}, "on_each_pair's_order": {"agree": 49, "disagree": 0, "too_close_to_tell": 6}}, "rev-vdW-DF2 against HSE06": {"on_each_member's_sign": {"agree": 11, "disagree": 0}, "on_each_pair's_order": {"agree": 49, "disagree": 0, "too_close_to_tell": 6}, "mean_difference": -0.06, "mean_absolute_difference_as_percent_of_the_mean_size": 17.3, "mean_absolute_difference_in_changes_between_members_as_percent_of_their_mean_size": 25.0}, "r²SCAN+rVV10 against HSE06": {"on_each_member's_sign": {"agree": 10, "disagree": 0}, "on_each_pair's_order": {"agree": 40, "disagree": 0, "too_close_to_tell": 5}, "mean_difference": -0.004, "mean_absolute_difference_as_percent_of_the_mean_size": 3.2, "mean_absolute_difference_in_changes_between_members_as_percent_of_their_mean_size": 10.5}}}]}